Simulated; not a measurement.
{"formula": "C8H2O3Br2", "space_group": "P-1", "property": "effective masses", "method": {"name": "r²SCAN+rVV10 without spin–orbit coupling or phonons, as the bare bands' conductivity masses, averaged over each edge's carriers at 300 K", "program": "The DFT code and BoltzTraP2 26.3.1"}, "notes": ["A carrier's mass is the harmonic mean over directions.", "The distance to the next band is the least at one k-point, among the states within 0.1 eV of the edge.", "Coordinates of k are in the reciprocal axes of the conventional cell.", "The remaining notes are on the crystal's structure and ground state.", "In a crystal of molecules, the gap in r²SCAN+rVV10 was typically 35 to 45% narrower than by G₀W₀ in our tests."], "structure": {"cell": {"a": 7.236, "b": 7.438, "c": 8.335, "alpha": 104.99, "beta": 109.04, "gamma": 92.84}, "sites": [["C", "2i", -0.0006, 0.1615, 0.2888], ["C", "2i", 0.0303, 0.7042, 0.4221], ["C", "2i", 0.0788, 0.2123, 0.4736], ["C", "2i", 0.1897, 0.8015, 0.7855], ["C", "2i", 0.2196, 0.6643, 0.4998], ["C", "2i", 0.2961, 0.7154, 0.6829], ["C", "2i", 0.3134, 0.8384, 0.9725], ["C", "2i", 0.4887, 0.6963, 0.804], ["H", "2i", 0.0836, 0.0963, 0.2092], ["H", "2i", 0.301, 0.5959, 0.4188], ["O", "2i", 0.2859, 0.9117, 0.1071], ["O", "2i", 0.3717, 0.3678, 0.222], ["O", "2i", 0.4914, 0.7726, 0.9768], ["Br", "2i", 0.0744, 0.3533, 0.8265], ["Br", "2i", 0.3367, 0.166, 0.5799]], "relaxed_in": "r²SCAN+rVV10", "starting_structure": "a measured one from the Crystallography Open Database"}, "values": {"electron_mass_mₑ": 5.8, "electron_masses_by_direction_mₑ": {"at 10° from [111]": 2.7, "at 10° from [1−10]": 11, "at 12° from [11−1]": 18}, "electron_density_of_states_mass_mₑ": 5.9, "effective_density_of_conduction_states_at_300_K_per_cm3": 3.6e+20, "conduction_bottom_at": "zone-boundary point k = (0, 0, 0.5)", "distance_to_the_next_conduction_band_eV": 0.07, "hole_mass_mₑ": 3.8, "hole_masses_by_direction_mₑ": {"at 15° from c": 2.2, "at 13° from a": 4.8, "at 13° from the normal to the ac plane": 7.8}, "hole_density_of_states_mass_mₑ": 5.0, "effective_density_of_valence_states_at_300_K_per_cm3": 2.8e+20, "valence_top_at": "near k = (−0.38, 0.15, 0.54)", "distance_to_the_next_valence_band_eV": 0.26}, "ground_state": {"method": "r²SCAN+rVV10", "program": "dft", "energy_above_hull_meV_per_atom": 235, "magnetic_order": "none"}, "notes_on_the_results": {"notes": ["The remaining notes are on the crystal's structure and ground state.", "Its volume ends 6% smaller than in the measured structure from which it began. The calculation leaves out thermal and zero-point expansion."], "on_the_method": {"known_error": "We have no test on crystals of molecules or on bands as narrow as its electrons' and holes', whose masses depend strongly on the functional, and whose real carriers often hop as small polarons."}}, "run_times": {"this_property": ["r²SCAN+rVV10 single point with band energies, 6 runs (30 atoms, 36 k-points): from 7 s (bands at 1 k-point) to 27 s (bands at 320 k-points) on 16 vCPUs (AMD EPYC), summing to 1.9 min.", "BoltzTraP2, band interpolation and Boltzmann transport (30 atoms, 5 bands, 589 irreducible k-points): 5 s on 4 vCPUs (Intel Xeon).", "Together these used 30 vCPU-minutes."]}}